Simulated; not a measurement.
{"material": "amorphous AlN", "defect": "interstitial Cu", "method": "These results are calculated by density functional theory, in the hybrid HSE06 unless a key names another functional. The film is modelled by 6 periodic cells, with no surface, which were chosen from 12 for a low energy and a wide gap. First the learned potential PET-MAD-S 1.6 quenched them from the melt at about 100 K/ps, with springs to keep hot anions from pairing. r²SCAN then aged each by keeping whichever of over 100 local disturbances lowered it, and r²SCAN+rVV10 relaxed it to zero stress. Plain r²SCAN then relaxed its atoms once more. Each site is a random hollow of a cell. The film only relaxes about the defect, and isn't melted or annealed with it, so an impurity that was there during growth may be bonded otherwise. The search can move the defect by a bond or more, and to another place at each charge. Our plane-wave PAW DFT code relaxed each charge at fixed volume and spin, first in r²SCAN (500 eV) from distorted starts and from the neighbouring charges' structures, and then in HSE06 (450 eV) from the best of those, at the k-point (¼, ¼, ¼), with Γ too for the band edges. Spin–orbit coupling and zero-point motion are left out. Charged cells have Kumagai and Oba's correction, and vertical levels that of Gake et al., both in our own code, with the film's dielectric constants from perturbation theory in r²SCAN, at Γ in one to three of its cells.", "known_error": "In our tests, mostly on vacancies, H and main-group guests in oxides and nitrides, a site's thermodynamic level in HSE06 moved by 0.05 eV in VASP at the same structures (root mean square), by 0.2 in a cell four times as large, and by 0.2 with 60% more starts, which moved a mean of six sites by 0.1. Most hardly moved, and a few by 1 eV or more. Those starts moved HSE06's vertical levels by 0.4 eV, and formation energies in both HSE06 and r²SCAN by 0.2, apart from two sites in Si₃N₄. Where we compared them, HSE06's gaps of such cells lay from about 1.5 eV under measured ones (SiO₂ and AlN) to about 1 over (Nb₂O₅), so whether a level near an edge is in a real film's gap isn't settled.", "check_against_measurements": "We found no measured level of an identified defect in an amorphous nitride. In HSE06, eleven vertical levels in amorphous oxides were 0.9 eV from measured absorption, photoemission and detrapping energies (root mean square), which misses our bar of 0.6, though an absorption also has the attraction that these leave out. The error in a change was 1.2 eV, against 2.1 for predicting none. HSE06's thermodynamic levels in two silicate glasses failed against redox potentials in melts: under 80% of pairs were in order, and changes were worse than predicting none. A melt compensates each charge and these cells don't, and the errors follow the defect's charge, by about 1 eV for each unit.", "definitions": "A level is the Fermi level at which two relaxed charges are equal in energy, whatever barrier lies between them. A vertical level keeps the atoms of its first charge, and has no attraction between electron and hole. Each method's edges are its own highest filled and lowest empty levels of the same cell with nothing added. They can be tail states, and they and the film's own traps can lie on the miscoordinated atoms that a fast quench leaves. U is the level at which a charge gains an electron less that at which it loses one. It is given only at sites where every carrier is on or beside the defect, and the spin on the Cu changes in both steps with no bond between anions made or broken, so its mean needn't be the difference of the mean levels. A carrier counts as spread if under about half of it lies in a sphere of 15 atoms' volume. So small a cell can't hold a shallow, hydrogen-like state. A state with no unpaired electron is spin-restricted. Each method has its own state of each charge, which is the lowest that it found, except that one with a spread carrier has to be 0.7 eV lower to count, and one with a carrier trapped elsewhere 0.5 eV. Charges that weren't tried can be lower, as the film itself can trap further carriers. A bond is any contact within 0.45 Å of the covalent radii's sum that no third atom bridges at over 80°. Formation energies have the Fermi level at the method's own valence edge, and exchange atoms with fcc Cu. They leave out what the glass itself gained, where undoing the defect shows a gain. If the Cu held all the change, its formal valence would be the charge. An atom's spin or share is that in its Voronoi cell.", "charges_tried": ["+3", "+2", "+1", "0", "−1"], "site": "6 of 6", "place_angstrom": [5.3, 10.13, 10.83], "the_host_cells_atoms_by_number_of_bonds_in_r2scan": {"Al": {"4": 51, "5": 3}, "N": {"3": 1, "4": 49, "5": 4}}, "structure_before_relaxing_made_from_the_r2scan_host": {"lattice_angstrom": [[10.345, -0.01, -0.03], [-0.01, 10.449, 0.136], [-0.03, 0.136, 10.866]], "positions_angstrom": {"Al1": [2.64, 5.75, 8.43], "Al2": [3.62, 6.28, 2.15], "Al3": [2.04, 7.48, 6.22], "Al4": [5.3, 8.12, 1.53], "Al5": [7.94, 7.96, 10.66], "Al6": [5.84, 3.14, 5.08], "Al7": [6.92, 2.48, 2.46], "Al8": [7.65, 4.36, 9.12], "Al9": [6.53, 1.86, 7.75], "Al10": [9.34, 6.82, 5.36], "Al11": [10.36, 9.59, 3.05], "Al12": [4.44, 0.67, 1.73], "Al13": [5.62, 0.11, 3.79], "Al14": [2.45, 4.37, 10.92], "Al15": [2.85, 9.92, 7.93], "Al16": [1.67, 7.42, 3.79], "Al17": [7.8, 7.5, 7.73], "Al18": [8.33, 1.03, 4.96], "Al19": [0.64, 2.03, 5.98], "Al20": [1.8, 2.66, 8.92], "Al21": [5.23, 5.73, 10.55], "Al22": [6.14, 2.59, 10.86], "Al23": [9.36, 6.73, 2.47], "Al24": [0.4, 8.05, 8.86], "Al25": [0.54, 1.56, 3.34], "Al26": [3.15, 2.39, 3.88], "Al27": [5.68, 9.65, 6.61], "Al28": [4.69, 4.04, 8.49], "Al29": [10.06, 10.11, 10.99], "Al30": [8.53, 9.84, 7.49], "Al31": [0.27, 9.4, 5.95], "Al32": [2.78, 9.32, 10.89], "Al33": [9.11, 4.09, 4.35], "Al34": [3.48, 5.15, 5.01], "Al35": [10.17, 5.59, 10.41], "Al36": [7.68, 0.61, 10.3], "Al37": [5.56, 6.44, 7.21], "Al38": [9.65, 2.34, 0.02], "Al39": [3.6, 1.76, 6.74], "Al40": [4.8, 7.65, 4.52], "Al41": [7.97, 4.5, 6.61], "Al42": [4.19, 0.7, 9.64], "Al43": [6.62, 5.7, 3.8], "Al44": [1.18, 4.6, 2.5], "Al45": [5.08, 8.02, 9.23], "Al46": [2.92, 10.09, 4.82], "Al47": [0.63, 4.9, 7.14], "Al48": [1.4, 7.38, 0.96], "Al49": [4.95, 3.97, 2.18], "Al50": [7.71, 8.61, 4.57], "Al51": [1.81, 1.55, 1.06], "Al52": [8.36, 4.76, 1.29], "Al53": [7.67, 10.29, 2.05], "Al54": [9.46, 1.95, 8.0], "N55": [5.98, 4.13, 9.87], "N56": [0.46, 7.91, 2.46], "N57": [3.27, 7.87, 1.24], "N58": [9.7, 2.33, 4.52], "N59": [6.03, 7.5, 10.78], "N60": [3.22, 0.49, 0.4], "N61": [3.07, 8.22, 4.76], "N62": [5.84, 9.87, 2.08], "N63": [0.7, 6.13, 8.79], "N64": [7.28, 4.28, 4.94], "N65": [0.55, 7.65, 5.19], "N66": [1.05, 10.38, 4.45], "N67": [7.84, 1.72, 0.98], "N68": [8.13, 6.94, 3.87], "N69": [2.37, 2.3, 5.52], "N70": [3.87, 0.68, 3.49], "N71": [0.99, 8.83, 10.5], "N72": [4.44, 6.21, 8.76], "N73": [2.98, 4.07, 9.14], "N74": [9.6, 5.1, 5.93], "N75": [1.31, 5.5, 0.75], "N76": [8.6, 8.37, 6.25], "N77": [0.31, 0.53, 1.61], "N78": [4.03, 4.94, 0.94], "N79": [1.45, 8.81, 7.45], "N80": [6.04, 1.22, 9.56], "N81": [8.82, 8.44, 8.93], "N82": [5.07, 6.1, 5.5], "N83": [7.96, 3.04, 7.82], "N84": [8.89, 6.48, 0.65], "N85": [5.23, 2.29, 1.53], "N86": [1.81, 2.74, 2.59], "N87": [3.94, 10.38, 6.47], "N88": [1.17, 2.86, 10.68], "N89": [6.04, 8.19, 7.69], "N90": [8.58, 10.01, 3.69], "N91": [6.69, 1.64, 4.13], "N92": [2.9, 1.29, 8.42], "N93": [3.86, 9.33, 9.39], "N94": [2.34, 5.64, 6.58], "N95": [5.27, 6.83, 2.89], "N96": [7.3, 5.74, 7.82], "N97": [5.13, 2.9, 6.97], "N98": [8.31, 9.46, 0.56], "N99": [9.69, 4.82, 2.73], "N100": [4.41, 3.75, 4.01], "N101": [9.81, 0.56, 6.61], "N102": [7.1, 0.41, 6.77], "N103": [9.38, 1.06, 9.64], "N104": [6.82, 4.38, 2.23], "N105": [5.96, 9.05, 4.88], "N106": [8.92, 4.17, 10.49], "N107": [0.53, 3.06, 7.61], "N108": [2.39, 5.72, 3.46], "Cu109": [5.3, 10.13, 10.83]}}, "gap_in_hse06_ev": 3.47, "gap_in_r2scan_ev": 2.75, "levels": [{"charges": "+3/+2", "above_valence_edge_in_hse06_ev": 0.08, "below_conduction_edge_in_hse06_ev": 3.39, "above_valence_edge_in_r2scan_ev": -0.91, "notes_on_hse06": ["Here a carrier lies mainly on the film's atoms beyond the defect's first neighbours at charge +3, in a trap that the film has anyway or that the defect made."]}, {"charges": "+2/+1", "above_valence_edge_in_hse06_ev": 0.39, "below_conduction_edge_in_hse06_ev": 3.08, "above_valence_edge_in_r2scan_ev": -0.05}, {"charges": "+1/0", "above_valence_edge_in_hse06_ev": 2.45, "below_conduction_edge_in_hse06_ev": 1.02, "above_valence_edge_in_r2scan_ev": 1.83}, {"charges": "0/−1", "above_valence_edge_in_hse06_ev": 2.09, "below_conduction_edge_in_hse06_ev": 1.38, "above_valence_edge_in_r2scan_ev": 1.54}, {"charges": "+1/−1", "above_valence_edge_in_hse06_ev": 2.27, "below_conduction_edge_in_hse06_ev": 1.2, "above_valence_edge_in_r2scan_ev": 1.68}], "vertical_levels": [{"from_charge": "+2", "to_charge": "+1", "above_valence_edge_in_hse06_ev": 1.35, "below_conduction_edge_in_hse06_ev": 2.12}, {"from_charge": "+1", "to_charge": "+2", "above_valence_edge_in_hse06_ev": -0.55, "below_conduction_edge_in_hse06_ev": 4.02, "notes_on_hse06": ["Here it lies within the valence band."]}, {"from_charge": "+1", "to_charge": "0", "above_valence_edge_in_hse06_ev": 3.57, "below_conduction_edge_in_hse06_ev": -0.1, "notes_on_hse06": ["Here it lies within the conduction band."]}, {"from_charge": "0", "to_charge": "+1", "above_valence_edge_in_hse06_ev": 0.78, "below_conduction_edge_in_hse06_ev": 2.69}, {"from_charge": "0", "to_charge": "−1", "above_valence_edge_in_hse06_ev": 2.99, "below_conduction_edge_in_hse06_ev": 0.48}, {"from_charge": "−1", "to_charge": "0", "above_valence_edge_in_hse06_ev": 1.17, "below_conduction_edge_in_hse06_ev": 2.3}], "u_by_charge_in_hse06_ev": {"+1": 2.06, "0": -0.35}, "states_in_hse06": [{"charge": "+3", "unpaired_electrons": 2, "carriers": "some trapped elsewhere in the film", "lowest_of_the_charges_tried_at_fermi_levels": "below 0.08 eV", "formation_energy_in_r2scan_ev": 2.19, "correction_included_in_hse06_ev": 2.09, "bonds_of_the_added_Cu": "N at 1.95, N at 1.96, N at 2.03, N at 2.21 Å", "atoms_with_most_spin": [{"atom": "N82", "spin": 0.8, "from_the_added_atom_angstrom": 5.1, "bonds": "Al at 1.84, Al at 1.91, Al at 1.99 Å"}, {"atom": "Cu109", "spin": 0.47}, {"atom": "N102", "spin": 0.25, "from_the_added_atom_angstrom": 2.0, "bonds": "Al at 1.84, Al at 1.87, Al at 1.90, Cu at 1.95 Å"}], "other_minima": [{"uncorrected_energy_over_this_in_hse06_ev": 0.82, "unpaired_electrons": 0, "carriers": "on or beside the defect"}], "unpaired_electrons_tried_in_either_method": [0, 2], "starts": {"HSE06": 2, "r²SCAN": 23}, "largest_force_ev_per_angstrom": 0.038, "relaxed_positions_of_atoms_that_moved_over_0.15_angstrom": {"Al18": [8.54, 1.06, 4.77], "Al19": [0.67, 2.17, 5.91], "Al27": [5.55, 9.58, 6.56], "Al34": [3.27, 4.94, 5.07], "Al37": [5.51, 6.4, 7.37], "Al42": [4.05, 0.83, 9.71], "Al43": [6.78, 5.69, 3.53], "Al45": [4.9, 7.84, 9.39], "N58": [9.77, 2.42, 4.42], "N64": [7.21, 4.41, 4.9], "N69": [2.42, 2.56, 5.51], "N82": [4.76, 6.1, 5.72], "N89": [5.93, 8.19, 7.83], "N101": [9.61, 0.6, 6.47], "N102": [6.89, 0.24, 7.22], "Cu109": [6.0, 9.9, 8.92]}}, {"charge": "+2", "unpaired_electrons": 1, "carriers": "on or beside the defect", "lowest_of_the_charges_tried_at_fermi_levels": "above 0.08 eV and below 0.39 eV", "formation_energy_in_r2scan_ev": 1.27, "correction_included_in_hse06_ev": 1.12, "bonds_of_the_added_Cu": "N at 1.96, N at 1.97, N at 2.03, N at 2.22 Å", "atoms_with_most_spin": [{"atom": "Cu109", "spin": 0.46}, {"atom": "N102", "spin": 0.26, "from_the_added_atom_angstrom": 2.0, "bonds": "Al at 1.84, Al at 1.86, Al at 1.91, Cu at 1.96 Å"}], "unpaired_electrons_tried_in_either_method": [1], "starts": {"HSE06": 1, "r²SCAN": 24}, "largest_force_ev_per_angstrom": 0.007, "relaxed_positions_of_atoms_that_moved_over_0.15_angstrom": {"Al18": [8.53, 1.05, 4.75], "Al42": [4.06, 0.81, 9.71], "Al45": [4.92, 7.82, 9.33], "N101": [9.62, 0.6, 6.49], "N102": [6.91, 0.24, 7.24], "Cu109": [6.01, 9.9, 8.93]}}, {"charge": "+1", "unpaired_electrons": 0, "carriers": "on or beside the defect", "lowest_of_the_charges_tried_at_fermi_levels": "above 0.39 eV and below 2.27 eV", "formation_energy_in_r2scan_ev": 1.23, "correction_included_in_hse06_ev": 0.38, "bonds_of_the_added_Cu": "N at 2.02, N at 2.08, N at 2.17, Al at 2.42, Al at 2.45, Al at 2.60 Å", "other_minima": [{"uncorrected_energy_over_this_in_hse06_ev": 0.17, "unpaired_electrons": 0}], "unpaired_electrons_tried_in_either_method": [0, 2], "starts": {"HSE06": 2, "r²SCAN": 18}, "largest_force_ev_per_angstrom": 0.039, "relaxed_positions_of_atoms_that_moved_over_0.15_angstrom": {"Al18": [8.44, 1.04, 4.86], "Al45": [4.96, 7.91, 9.29], "N102": [7.0, 0.34, 6.93], "Cu109": [6.41, 9.85, 8.93]}}, {"charge": "0", "unpaired_electrons": 1, "carriers": "on or beside the defect", "formation_energy_in_r2scan_ev": 3.05, "bonds_of_the_added_Cu": "N at 2.11, N at 2.11, Al at 2.31, N at 2.32, Al at 2.50 Å", "atoms_with_most_spin": [{"atom": "Cu109", "spin": 0.31}, {"atom": "Al36", "spin": 0.25, "from_the_added_atom_angstrom": 2.3, "bonds": "N at 1.85, N at 1.86, N at 1.97, Cu at 2.31 Å"}], "other_minima": [{"uncorrected_energy_over_this_in_hse06_ev": 0.17, "unpaired_electrons": 1}], "unpaired_electrons_tried_in_either_method": [1], "starts": {"HSE06": 3, "r²SCAN": 15}, "largest_force_ev_per_angstrom": 0.028, "relaxed_positions_of_atoms_that_moved_over_0.15_angstrom": {"Al18": [8.49, 1.06, 4.79], "Al28": [4.72, 3.55, 8.71], "Al29": [10.21, 10.1, 11.05], "Al36": [7.91, 0.48, 10.34], "Al37": [5.48, 6.35, 7.3], "Al42": [3.84, 0.91, 9.64], "N72": [4.32, 6.36, 8.87], "N80": [5.4, 1.83, 9.37], "N92": [2.64, 1.28, 8.31], "N93": [3.91, 9.48, 9.38], "N98": [8.52, 9.39, 0.68], "N101": [9.62, 0.62, 6.52], "N102": [6.88, 0.27, 7.19], "Cu109": [6.07, 10.31, 9.23]}}, {"charge": "−1", "unpaired_electrons": 0, "carriers": "on or beside the defect", "lowest_of_the_charges_tried_at_fermi_levels": "above 2.27 eV", "formation_energy_in_r2scan_ev": 4.59, "correction_included_in_hse06_ev": -0.04, "bonds_of_the_added_Cu": "N at 2.10, Al at 2.26, N at 2.35, Al at 2.47, Al at 2.53, Al at 2.81, Al at 2.86 Å", "unpaired_electrons_tried_in_either_method": [0], "starts": {"HSE06": 2, "r²SCAN": 19}, "largest_force_ev_per_angstrom": 0.027, "relaxed_positions_of_atoms_that_moved_over_0.15_angstrom": {"Al9": [6.48, 1.88, 7.6], "Al28": [4.75, 3.52, 8.65], "Al29": [10.26, 10.11, 11.09], "Al36": [7.99, 0.41, 10.24], "Al42": [3.85, 0.91, 9.62], "N72": [4.35, 6.41, 8.84], "N80": [5.38, 1.82, 9.27], "N92": [2.64, 1.27, 8.3], "N93": [3.93, 9.49, 9.39], "N97": [5.09, 2.88, 6.8], "N98": [8.57, 9.38, 0.69], "N102": [7.05, 0.43, 6.61], "N103": [9.65, 1.06, 9.7], "Cu109": [6.12, 10.31, 9.22]}}]}